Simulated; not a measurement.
{"formula": "KHgRuBr6", "space_group": "P312", "property": "band gap", "method": {"name": "HSE06, without phonons or spin–orbit coupling", "program": "dft", "known_error": "In our one test on a magnet of a 4d or 5d metal HSE06's gap was about 2 eV wider than the measured one, and in 44 magnetic insulators of 3d metals it missed by 0.7 eV on average."}, "notes": ["Whether the gap is direct is judged in the zone of the magnetic cell, which is twice as large as the crystal's primitive cell and folds its bands.", "Spin–orbit coupling, which is left out, may change this gap.", "An atomic sphere holds only a third to three quarters of a 4d or 5d ion's spin.", "The remaining notes are on the crystal's structure and ground state.", "The magnetic orders were compared without spin–orbit coupling, which is strong on Ru, and can change which is lowest.", "r²SCAN+rVV10 can choose the wrong magnetic order, or give one to a crystal that really has none."], "values": {"band_gap_eV": 1.67, "gap_type": "direct", "least_direct_gap_eV": 1.67, "band_gap_with_spin_orbit_eV": null, "sizes_of_the_largest_moments_within_atomic_spheres_μB": {"Ru": 0.8}}, "structure": {"cell": {"a": 6.978, "c": 6.809}, "sites": [["K", "1a", 0, 0, 0], ["Hg", "1d", "1/3", "2/3", 0.5], ["Ru", "1f", "2/3", "1/3", 0.5], ["Br", "6l", 0.3782, 0.0344, 0.2881]], "relaxed_in": "r²SCAN+rVV10", "starting_structure": "a calculated one from the Alexandria database"}, "ground_state": {"method": "r²SCAN+rVV10", "program": "dft", "energy_above_hull_meV_per_atom": 54, "band_gap_eV": 0.37, "band_gap_with_spin_orbit_eV": 0.35, "magnetic_order": "antiferromagnetic"}, "notes_on_the_results": {"notes": ["HSE06 with spin–orbit coupling isn't set up here for magnets. The change that the coupling makes in r²SCAN+rVV10 would leave a gap of 1.65 eV, but what it does to this partly filled shell there needn't hold in HSE06."]}, "run_times": {"this_property": ["HSE06 single point with band energies (18 atoms, 18 k-points, bands at 4 k-points, spin-polarised): 57 s on 32 vCPUs (Intel Xeon)."]}}